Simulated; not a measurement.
{"formula": "Ba2Ta2O7", "space_group": "Cmcm", "property": "spin–orbit splittings at the band edges", "method": {"name": "r²SCAN with spin–orbit coupling", "program": "our DFT code", "known_error": "In our tests on 11 semiconductors with no atom heavier than tellurium, r²SCAN's split-off energies were typically 5% under the measured ones (in Carrier and Wei, arXiv:cond-mat/0403409), while its gaps are usually too narrow, and its spin splittings have had only one test against measurement (Sakano et al., arXiv:1205.3005)."}, "notes": ["The bands, and so the gap, were made self-consistent with spin–orbit coupling, with no atom moved.", "The crystal has an inversion, which with time reversal keeps every level twofold, so no band's spins are split.", "The remaining notes are on the crystal's structure and ground state.", "In a wide-gap oxide of Ti, V, Nb, Ta, Mo or W, the gap in r²SCAN is typically 0 to 15% below the measured edge of absorption, by our tests."], "caution": "The crystal's structure or ground state is in some doubt; see the notes after the results.", "structure": {"cell": {"a": 4.042, "b": 27.36, "c": 5.882}, "sites": [["Ba", "4c", 0, 0.2963, 0.25], ["Ba", "4c", 0, 0.5528, 0.25], ["Ta", "4c", 0, 0.1615, 0.25], ["Ta", "4c", 0, 0.9436, 0.25], ["O", "4a", 0, 0, 0], ["O", "4c", 0, 0.4501, 0.25], ["O", "4c", 0, 0.6519, 0.25], ["O", "8f", 0, 0.1012, 0.5023], ["O", "8f", 0, 0.2071, 0.0219]], "relaxed_in": "r²SCAN", "starting_structure": "a calculated one from the Materials Project"}, "values": {"r²SCAN_gap_without_the_coupling_eV": 3.46, "r²SCAN_gap_with_the_coupling_eV": 3.38, "valence_top_at": "Γ", "conduction_bottom_at": "Γ", "valence_spin_splitting_meV": 0, "valence_spin_splitting_coefficient_α_eV_Å": 0, "conduction_split_off_energy_eV": 0.37, "conduction_spin_splitting_meV": 0, "conduction_spin_splitting_coefficient_α_eV_Å": 0}, "ground_state": {"method": "r²SCAN", "program": "our DFT code", "energy_above_hull_meV_per_atom": 14, "magnetic_order": "none"}, "notes_on_the_results": {"notes": ["Without the coupling, the conduction edge at Γ has three levels within 288 meV. With it, the second pair of levels there lies 151 meV higher than the first, and the third 499 meV higher. That fits one threefold level which the crystal field has split, with a split-off energy of 366 meV, though the levels' orbitals weren't examined.", "Without the coupling, the valence edge isn't a threefold level that lies clear of the other bands, so it gets no split-off energy.", "The remaining notes are on the crystal's structure and ground state.", "Only estimates put some other structures of this formula higher, so one may still be lower. They rest partly on a stored DFT result in VASP's r²SCAN, shifted by a fit to the scale of our DFT code's r²SCAN, and partly on a structure that a learned potential relaxed, and DFT didn't."]}, "run_times": {"this_property": ["Our DFT code, r²SCAN+SOC single point with band energies (22 atoms, 40 k-points, with a search for the band edges): 7.9 min on 16 vCPUs (Intel Xeon)."]}}